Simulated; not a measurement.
{"formula": "VMn2Pd9", "space_group": "P4/mmm", "property": "Bader charges", "method": {"name": "r²SCAN, with Bader's analysis of the density", "program": "our DFT code", "known_error": "In our tests on over 100 crystals, our DFT code's and VASP's mean charges of an element differed by 0.01 e in the median, and by about 0.3 e at most, in perchlorates, where our DFT code's match a calculation with all the electrons."}, "notes": ["A Bader charge is not an oxidation state: in a salt it's usually smaller, and in an alloy it also counts how the atoms share the space.", "Our own script averages the atoms' charges, and gives any maximum of the density on a bond between two like atoms of a non-metal or metalloid to those atoms.", "Electrons between the atoms, as in an electride, count as an atom's unless the density has a maximum there.", "The remaining notes are on the crystal's structure and ground state.", "r²SCAN can give a metal moments that are too large, or that the real one lacks, and can choose the wrong order."], "structure": {"cell": {"a": 3.887, "c": 11.704}, "sites": [["V", "1a", 0, 0, 0], ["Mn", "2g", 0, 0, 0.3359], ["Pd", "1c", 0.5, 0.5, 0], ["Pd", "2e", 0, 0.5, 0.5], ["Pd", "2h", 0.5, 0.5, 0.3308], ["Pd", "4i", 0, 0.5, 0.1625]], "relaxed_in": "r²SCAN", "starting_structure": "a calculated one from the Alexandria database"}, "values": {"mean_charges_e": {"V": 1.3, "Mn": 0.96, "Pd": -0.36}, "mean_basin_volumes_Å3": {"V": 10.0, "Mn": 10.9, "Pd": 16.1}}, "ground_state": {"method": "r²SCAN", "program": "our DFT code", "energy_above_hull_meV_per_atom": 6, "magnetic_order": "ferrimagnetic"}, "run_times": {"this_property": ["Our DFT code, r²SCAN single point with Bader charges (12 atoms, 486 k-points, spin-polarised): 48 s on 16 vCPUs (AMD EPYC)."]}}